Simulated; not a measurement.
{"material": "β-Al₁.₂₅In₀.₅Ga₀.₂₅O₃/β-Al₁.₅In₀.₂₅Ga₀.₂₅O₃ on β-Ga₂O₃(001)", "family": "junctions of β-Ga₂O₃'s alloys", "design": {"substrate": "beta-Ga2O3", "face": "001", "first": "beta-Al1.25In0.5Ga0.25O3", "second": "beta-Al1.5In0.25Ga0.25O3"}, "junction": "β-Al₁.₂₅In₀.₅Ga₀.₂₅O₃/β-Al₁.₅In₀.₂₅Ga₀.₂₅O₃ on β-Ga₂O₃(001)", "structure": "β-gallia", "substrate": "β-Ga₂O₃", "face": "(001)", "method": {"program": "dft", "version": "0.2.0 for most permittivities and relaxations of superlattices", "settings": "PAW at 520 eV. Each layer is relaxed in r²SCAN as a strained bulk crystal. Its band edges are those of a dielectric-dependent hybrid, which is PBE0 with its share of exact exchange set once to the inverse of the layer's electronic permittivity in r²SCAN. r²SCAN adds the shifts from a finer k-mesh and from spin–orbit coupling. The potentials at the atoms of an r²SCAN superlattice line up the two layers, whose middles are held while the interfaces relax, and the barriers are the mean of its two interfaces'."}, "check_against_measurements": {"summary": "The barrier for electrons was compared with 10 measured junctions of β-(Al,Ga)₂O₃ on β-Ga₂O₃ (Bhuiyan et al., 2020, 2021 and 2023; Wakabayashi et al., 2018), each a valence offset from photoemission plus measured gaps, with up to 52% Al, which was rounded to eighths. Its mean error was 0.07 eV in a value and 0.12 eV in a change between two junctions, but nine of the ten come from one laboratory and are uncertain by 0.15 to 0.2 eV, and four are on (100), which isn't offered here since its calculated value depends by up to 0.2 eV on where the alloy's cell is cut. The barrier for holes, on which the type of alignment rests, failed its check, and the face's effect, alloys with In or more Al, other substrates and the gaps are unchecked.", "properties": {"barrier for electrons": {"bar": "met", "least_change_taken_as_resolved": "0.2 eV"}}, "failed": {"barrier for holes": "an error in a change of 0.133 eV, against a bar of 0.06 and 0.125 for predicting no change"}}, "warnings": "An alloy is one small ordered cell, the interfaces are undoped, and the atoms don't vibrate. Whether a layer could be grown, or would relax its strain, separate or take another structure, is untested.", "definitions": "The barrier for electrons is the second layer's conduction edge less the first's, and that for holes is the first's valence edge less the second's. Of the four methods, the last is the result, and the only one that the check against measurements speaks of. The substrate only sets the lattice in the plane. Strain is positive under tension, against a lattice that in an alloy is interpolated linearly between calculated ones.", "barriers_from_the_first_layer_into_the_second_eV": {"r²SCAN": {"electrons": 0.42, "holes": 0.057}, "HSE06": {"electrons": 0.421, "holes": 0.068}, "dielectric-dependent hybrid": {"electrons": 0.467, "holes": 0.147}, "that hybrid with spin–orbit coupling": {"electrons": 0.467, "holes": 0.146}}, "calculated_alignment": "straddling (type I)", "layers": [{"material": "β-Al₁.₂₅In₀.₅Ga₀.₂₅O₃", "is_an_ordered_model_of_an_alloy": true, "strains_along_the_cell_vectors_in_the_plane_percent": [-0.69, -0.43], "principal_strains_in_the_plane_percent": [-0.69, -0.43], "strain_along_the_growth_percent": 0.92, "mean_bonds_A": {"In–O": 2.135, "Al–O": 1.969, "Al–O in tetrahedra": 1.781, "Ga–O in tetrahedra": 1.822}, "electronic_permittivity_r2scan": 3.32, "share_of_exact_exchange": 0.301, "orbitals_of_the_edges_r2scan": {"valence": {"O 2p": 0.969, "Al 3p": 0.018}, "conduction": {"O 2s": 0.272, "O 2p": 0.116, "In 5s": 0.272, "In 5p": 0.021, "Al 3s": 0.169, "Al 3p": 0.009, "Ga 4s": 0.139}}, "gap_eV": {"r²SCAN": 3.283, "HSE06": 4.355, "dielectric-dependent hybrid": 5.596, "that hybrid with spin–orbit coupling": 5.597}, "structure_before_relaxing_A": {"symbols": ["O", "O", "O", "O", "O", "O", "O", "O", "O", "O", "O", "O", "In", "Al", "In", "Al", "Al", "Al", "Al", "Ga"], "cell": [[12.254, 0.0, 0.0], [0.0, 3.039, 0.0], [-1.306911, 0.0, 5.666721]], "positions": [[1.87815, 0.0, 0.623339], [8.00515, 1.5195, 0.623339], [5.742108, 0.0, 1.456347], [11.869108, 1.5195, 1.456347], [9.562938, 0.0, 2.476357], [3.435938, 1.5195, 2.476357], [1.384151, 0.0, 3.190364], [7.511151, 1.5195, 3.190364], [5.204981, 0.0, 4.210374], [-0.922019, 1.5195, 4.210374], [9.068939, 0.0, 5.043382], [2.941939, 1.5195, 5.043382], [7.67727, 0.0, 1.77935], [1.55027, 1.5195, 1.77935], [3.269819, 0.0, 3.887371], [9.396819, 1.5195, 3.887371], [10.883223, 0.0, 1.161678], [4.756223, 1.5195, 1.161678], [0.063865, 0.0, 4.505043], [6.190865, 1.5195, 4.505043]]}, "structure_after_relaxing_A": {"symbols": ["O", "O", "O", "O", "O", "O", "O", "O", "O", "O", "O", "O", "In", "Al", "In", "Al", "Al", "Al", "Al", "Ga"], "cell": [[12.254, 0.0, 0.0], [0.0, 3.039, 0.0], [-1.25733, 0.0, 5.699802]], "positions": [[1.678451, -0.0, 0.550338], [8.138955, 1.5195, 0.585813], [5.563626, 0.0, 1.431339], [11.833098, 1.5195, 1.427798], [9.790646, -0.0, 2.593938], [3.294132, 1.5195, 2.249157], [1.210639, -0.0, 3.105833], [7.735974, 1.5195, 3.429571], [5.360716, 0.0, 4.21446], [-0.826198, 1.5195, 4.266295], [9.326272, -0.0, 5.14044], [2.916772, 1.5195, 5.178685], [7.698885, -0.0, 1.913306], [1.407946, 1.5195, 1.674383], [3.253232, 0.0, 3.8092], [9.605943, 1.5195, 4.008226], [10.952068, -0.0, 1.193914], [4.674655, 1.5195, 1.132131], [0.041026, -0.0, 4.501493], [6.309859, 1.5195, 4.591696]]}}, {"material": "β-Al₁.₅In₀.₂₅Ga₀.₂₅O₃", "is_an_ordered_model_of_an_alloy": true, "strains_along_the_cell_vectors_in_the_plane_percent": [1.26, 1.67], "principal_strains_in_the_plane_percent": [1.26, 1.67], "strain_along_the_growth_percent": -0.44, "mean_bonds_A": {"In–O": 2.14, "Al–O": 1.965, "Al–O in tetrahedra": 1.787, "Ga–O in tetrahedra": 1.836}, "electronic_permittivity_r2scan": 3.22, "share_of_exact_exchange": 0.311, "orbitals_of_the_edges_r2scan": {"valence": {"O 2p": 0.978, "Al 3p": 0.014}, "conduction": {"O 2s": 0.275, "O 2p": 0.114, "In 5s": 0.211, "Al 3s": 0.206, "Al 3p": 0.02, "Ga 4s": 0.166}}, "gap_eV": {"r²SCAN": 3.761, "HSE06": 4.844, "dielectric-dependent hybrid": 6.209, "that hybrid with spin–orbit coupling": 6.21}, "structure_before_relaxing_A": {"symbols": ["O", "O", "O", "O", "O", "O", "O", "O", "O", "O", "O", "O", "In", "Al", "Al", "Al", "Al", "Al", "Al", "Ga"], "cell": [[12.254, 0.0, 0.0], [0.0, 3.039, 0.0], [-1.323737, 0.0, 5.512489]], "positions": [[1.876299, 0.0, 0.606374], [8.003299, 1.5195, 0.606374], [5.737784, 0.0, 1.41671], [11.864784, 1.5195, 1.41671], [9.555585, 0.0, 2.408958], [3.428585, 1.5195, 2.408958], [1.374678, 0.0, 3.103531], [7.501678, 1.5195, 3.103531], [5.19248, 0.0, 4.095779], [-0.93452, 1.5195, 4.095779], [9.053964, 0.0, 4.906115], [2.926964, 1.5195, 4.906115], [7.671987, 0.0, 1.730922], [1.544987, 1.5195, 1.730922], [3.258277, 0.0, 3.781567], [9.385277, 1.5195, 3.781567], [10.879774, 0.0, 1.13006], [4.752774, 1.5195, 1.13006], [0.050489, 0.0, 4.382429], [6.177489, 1.5195, 4.382429]]}, "structure_after_relaxing_A": {"symbols": ["O", "O", "O", "O", "O", "O", "O", "O", "O", "O", "O", "O", "In", "Al", "Al", "Al", "Al", "Al", "Al", "Ga"], "cell": [[12.254, 0.0, 0.0], [0.0, 3.039, 0.0], [-1.327297, 0.0, 5.536211]], "positions": [[1.778498, -0.0, 0.619462], [8.036559, 1.5195, 0.446779], [5.494121, -0.0, 1.317706], [11.905941, 1.5195, 1.469155], [9.747141, 0.0, 2.512076], [3.322596, 1.5195, 2.342003], [1.352571, -0.0, 3.151841], [7.608629, 1.5195, 3.296823], [5.054987, -0.0, 3.994982], [-0.833032, 1.5195, 4.171937], [9.298006, 0.0, 5.017751], [2.930978, 1.5195, 4.856803], [7.639269, -0.0, 1.774129], [1.495725, 1.5195, 1.746437], [3.176817, -0.0, 3.73032], [9.554209, 1.5195, 3.902682], [11.007252, 0.0, 1.213133], [4.597473, 1.5195, 1.055332], [0.055614, 0.0, 4.427047], [6.043674, 1.5195, 4.31571]]}}], "superlattice": {"thicknesses_A": {"β-Al₁.₂₅In₀.₅Ga₀.₂₅O₃": 14.2, "β-Al₁.₅In₀.₂₅Ga₀.₂₅O₃": 13.8}, "atoms_held": [1, 4, 7, 10, 13, 16, 19, 21, 23, 25, 26, 28, 31, 34, 37, 39, 41, 44, 46, 48, 51, 53, 54, 56, 58, 60, 63, 66, 69, 72, 75, 78, 80, 82, 85, 88, 91, 93, 95, 98], "structure_before_relaxing_A": {"symbols": ["O", "O", "O", "O", "O", "O", "O", "O", "O", "O", "O", "O", "O", "O", "O", "O", "O", "O", "O", "O", "O", "O", "O", "O", "O", "O", "O", "O", "O", "O", "In", "In", "In", "Al", "Al", "Al", "In", "In", "Al", "Al", "Al", "Al", "Al", "Al", "Al", "Al", "Al", "Al", "Ga", "Ga", "O", "O", "O", "O", "O", "O", "O", "O", "O", "O", "O", "O", "O", "O", "O", "O", "O", "O", "O", "O", "O", "O", "O", "O", "O", "O", "O", "O", "O", "O", "In", "In", "Al", "Al", "Al", "Al", "Al", "Al", "Al", "Al", "Al", "Al", "Al", "Al", "Al", "Al", "Al", "Ga", "Ga", "Ga"], "cell": [[12.254, 0.0, 0.0], [0.0, 3.039, 0.0], [5.792432, 0.0, 28.090032]], "positions": [[1.678451, 0.0, 0.550338], [12.675121, 0.0, 6.25014], [11.417791, 0.0, 11.949942], [8.138955, 1.5195, 0.585813], [6.881625, 1.5195, 6.285615], [5.624295, 1.5195, 11.985417], [5.563626, 0.0, 1.431339], [4.306296, 0.0, 7.131141], [3.048966, 0.0, 12.830943], [11.833098, 1.5195, 1.427798], [10.575768, 1.5195, 7.1276], [9.318438, 1.5195, 12.827402], [9.790646, 0.0, 2.593938], [8.533316, 0.0, 8.29374], [7.275986, 0.0, 13.993542], [3.294132, 1.5195, 2.249157], [2.036802, 1.5195, 7.948959], [13.033472, 1.5195, 13.648761], [1.210639, 0.0, 3.105833], [12.207309, 0.0, 8.805635], [7.735974, 1.5195, 3.429571], [6.478644, 1.5195, 9.129373], [5.360716, 0.0, 4.21446], [4.103386, 0.0, 9.914262], [11.427802, 1.5195, 4.266295], [10.170472, 1.5195, 9.966097], [9.326272, 0.0, 5.14044], [8.068942, 0.0, 10.840242], [2.916772, 1.5195, 5.178685], [13.913442, 1.5195, 10.878487], [7.698885, 0.0, 1.913306], [6.441555, 0.0, 7.613108], [5.184225, 0.0, 13.31291], [1.407946, 1.5195, 1.674383], [12.404616, 1.5195, 7.374185], [11.147286, 1.5195, 13.073987], [3.253232, 0.0, 3.8092], [1.995902, 0.0, 9.509002], [9.605943, 1.5195, 4.008226], [8.348613, 1.5195, 9.708028], [10.952068, 0.0, 1.193914], [9.694738, 0.0, 6.893716], [8.437408, 0.0, 12.593518], [4.674655, 1.5195, 1.132131], [3.417325, 1.5195, 6.831933], [14.413995, 1.5195, 12.531735], [12.295026, 0.0, 4.501493], [11.037696, 0.0, 10.201295], [6.309859, 1.5195, 4.591696], [5.052529, 1.5195, 10.291498], [10.225525, 0.0, 17.637073], [8.898228, 0.0, 23.173284], [4.229586, 1.5195, 17.46439], [15.156289, 1.5195, 23.000601], [13.941148, 0.0, 18.335317], [12.613851, 0.0, 23.871528], [8.098968, 1.5195, 18.486766], [6.771671, 1.5195, 24.022977], [5.940168, 0.0, 19.529687], [16.866871, 0.0, 25.065898], [11.769623, 1.5195, 19.359614], [10.442326, 1.5195, 24.895825], [11.126895, 0.0, 14.633241], [9.799598, 0.0, 20.169452], [8.472301, 0.0, 25.705663], [5.128953, 1.5195, 14.778223], [16.055656, 1.5195, 20.314434], [14.728359, 1.5195, 25.850645], [14.829311, 0.0, 15.476382], [13.502014, 0.0, 21.012593], [12.174717, 0.0, 26.548804], [8.941292, 1.5195, 15.653337], [7.613995, 1.5195, 21.189548], [6.286698, 1.5195, 26.725759], [6.81833, 0.0, 16.499151], [5.491033, 0.0, 22.035362], [16.417736, 0.0, 27.571573], [12.705302, 1.5195, 16.338203], [11.378005, 1.5195, 21.874414], [10.050708, 1.5195, 27.410625], [16.086296, 0.0, 18.79174], [14.758999, 0.0, 24.327951], [9.942752, 1.5195, 18.764048], [8.615455, 1.5195, 24.300259], [12.951141, 0.0, 15.21172], [11.623844, 0.0, 20.747931], [10.296547, 0.0, 26.284142], [7.074533, 1.5195, 15.384082], [5.747236, 1.5195, 20.920293], [16.673939, 1.5195, 26.456504], [7.200279, 0.0, 18.230744], [5.872982, 0.0, 23.766955], [13.0445, 1.5195, 18.072943], [11.717203, 1.5195, 23.609154], [9.829938, 0.0, 15.908447], [8.502641, 0.0, 21.444658], [7.175344, 0.0, 26.980869], [3.563998, 1.5195, 15.79711], [14.490701, 1.5195, 21.333321], [13.163404, 1.5195, 26.869532]]}, "structure_after_relaxing_A": {"symbols": ["O", "O", "O", "O", "O", "O", "O", "O", "O", "O", "O", "O", "O", "O", "O", "O", "O", "O", "O", "O", "O", "O", "O", "O", "O", "O", "O", "O", "O", "O", "In", "In", "In", "Al", "Al", "Al", "In", "In", "Al", "Al", "Al", "Al", "Al", "Al", "Al", "Al", "Al", "Al", "Ga", "Ga", "O", "O", "O", "O", "O", "O", "O", "O", "O", "O", "O", "O", "O", "O", "O", "O", "O", "O", "O", "O", "O", "O", "O", "O", "O", "O", "O", "O", "O", "O", "In", "In", "Al", "Al", "Al", "Al", "Al", "Al", "Al", "Al", "Al", "Al", "Al", "Al", "Al", "Al", "Al", "Ga", "Ga", "Ga"], "cell": [[12.254, 0.0, 0.0], [0.0, 3.039, 0.0], [5.792432, 0.0, 28.090032]], "positions": [[1.719469, 0.0, 0.609419], [12.675121, 0.0, 6.25014], [11.4495, 0.0, 11.978963], [8.007903, 1.5195, 0.518511], [6.881625, 1.5195, 6.285615], [5.652696, 1.5195, 11.966977], [5.514354, 0.0, 1.389013], [4.306296, 0.0, 7.131141], [3.025845, 0.0, 12.780789], [11.856047, 1.5195, 1.459224], [10.575768, 1.5195, 7.1276], [9.359853, 1.5195, 12.871544], [9.76749, 0.0, 2.578596], [8.533316, 0.0, 8.29374], [7.257632, 0.0, 13.979623], [3.305095, 1.5195, 2.231798], [2.036802, 1.5195, 7.948959], [13.048842, 1.5195, 13.787588], [1.225352, 0.0, 3.128252], [12.207309, 0.0, 8.805635], [7.724627, 1.5195, 3.40765], [6.478644, 1.5195, 9.129373], [5.369088, 0.0, 4.21145], [4.103386, 0.0, 9.914262], [11.421006, 1.5195, 4.254798], [10.170472, 1.5195, 9.966097], [9.326272, 0.0, 5.14044], [8.090218, 0.0, 10.852422], [2.916772, 1.5195, 5.178685], [13.871635, 1.5195, 10.886932], [7.664674, 0.0, 1.87343], [6.441555, 0.0, 7.613108], [5.152872, 0.0, 13.273378], [1.428009, 1.5195, 1.725925], [12.404616, 1.5195, 7.374185], [11.211792, 1.5195, 13.12042], [3.279611, 0.0, 3.803231], [1.995902, 0.0, 9.509002], [9.588796, 1.5195, 4.003651], [8.348613, 1.5195, 9.708028], [10.97204, 0.0, 1.232701], [9.694738, 0.0, 6.893716], [8.464012, 0.0, 12.602768], [4.647836, 1.5195, 1.041484], [3.417325, 1.5195, 6.831933], [14.359924, 1.5195, 12.560124], [12.295026, 0.0, 4.501493], [11.048443, 0.0, 10.217318], [6.309859, 1.5195, 4.591696], [5.0488, 1.5195, 10.287563], [10.219131, 0.0, 17.623763], [8.898228, 0.0, 23.173284], [4.199701, 1.5195, 17.455621], [15.156289, 1.5195, 23.000601], [13.941148, 0.0, 18.335317], [12.610716, 0.0, 23.876279], [8.098968, 1.5195, 18.486766], [6.773857, 1.5195, 24.023375], [5.940168, 0.0, 19.529687], [16.858568, 0.0, 25.063076], [11.769623, 1.5195, 19.359614], [10.445156, 1.5195, 24.898503], [11.090282, 0.0, 14.571196], [9.799598, 0.0, 20.169452], [8.476089, 0.0, 25.714797], [5.101393, 1.5195, 14.784332], [16.055656, 1.5195, 20.314434], [14.722835, 1.5195, 25.86704], [14.789214, 0.0, 15.450217], [13.502014, 0.0, 21.012593], [12.192739, 0.0, 26.572248], [8.93742, 1.5195, 15.635436], [7.613995, 1.5195, 21.189548], [6.268022, 1.5195, 26.709833], [6.818739, 0.0, 16.490317], [5.491033, 0.0, 22.035362], [16.390613, 0.0, 27.578922], [12.670998, 1.5195, 16.322142], [11.378005, 1.5195, 21.874414], [10.087147, 1.5195, 27.410928], [16.086296, 0.0, 18.79174], [14.75571, 0.0, 24.334138], [9.942752, 1.5195, 18.764048], [8.616092, 1.5195, 24.302243], [12.896093, 0.0, 15.178259], [11.623844, 0.0, 20.747931], [10.312596, 0.0, 26.27928], [7.08053, 1.5195, 15.366938], [5.747236, 1.5195, 20.920293], [16.656627, 1.5195, 26.466652], [7.201978, 0.0, 18.222699], [5.872982, 0.0, 23.766955], [13.038134, 1.5195, 18.059985], [11.717203, 1.5195, 23.609154], [9.823793, 0.0, 15.883033], [8.502641, 0.0, 21.444658], [7.153109, 0.0, 26.969951], [3.526041, 1.5195, 15.791483], [14.490701, 1.5195, 21.333321], [13.179901, 1.5195, 26.917519]]}}, "run_times": ["r²SCAN relaxation of a strained layer in the DFT code, 2 runs (20 atoms): 46 to 49 s each on 16 vCPUs (AMD EPYC, Intel Xeon).", "r²SCAN bands and permittivity of a strained layer in the DFT code, 2 runs (20 atoms): 144 to 275 s each on 16 vCPUs (Intel Xeon).", "r²SCAN, HSE06, dielectric-dependent hybrid and spin–orbit levels of a strained layer in the DFT code, 2 runs (20 atoms): 126 to 227 s each on 16 vCPUs (Intel Xeon).", "r²SCAN relaxation of the superlattice (100 atoms): 68 s on 16 vCPUs (AMD EPYC)."]}